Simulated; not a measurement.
{"formula": "InGaAsP", "space_group": "R3m", "property": "Bader charges", "method": {"name": "r²SCAN+rVV10, with Bader's analysis of the density", "program": "our DFT code", "known_error": "In our tests on over 100 crystals, our DFT code's and VASP's mean charges of an element differed by 0.01 e in the median, and by about 0.3 e at most, in perchlorates, where our DFT code's match a calculation with all the electrons."}, "notes": ["A Bader charge is not an oxidation state: in a salt it's usually smaller, and in an alloy it also counts how the atoms share the space.", "Our own script averages the atoms' charges, and gives any maximum of the density on a bond between two like atoms of a non-metal or metalloid to those atoms."], "caution": "The crystal's structure or ground state is in some doubt; see the notes after the results.", "structure": {"cell": {"a": 4.065, "c": 20.116}, "sites": [["In", "3a", 0, 0, 0], ["Ga", "3a", 0, 0, 0.4948], ["As", "3a", 0, 0, 0.6158], ["P", "3a", 0, 0, 0.1266]], "relaxed_in": "r²SCAN+rVV10", "starting_structure": "a calculated one from the Alexandria database"}, "values": {"mean_charges_e": {"In": 0.85, "Ga": 0.88, "As": -0.84, "P": -0.89}, "mean_basin_volumes_Å3": {"In": 21.4, "Ga": 16.5, "As": 29.2, "P": 28.8}}, "ground_state": {"method": "r²SCAN+rVV10", "program": "our DFT code", "energy_above_hull_meV_per_atom": 88, "magnetic_order": "none"}, "notes_on_the_results": {"notes": ["The remaining notes are on the crystal's structure and ground state.", "In r²SCAN+rVV10, a gap as narrow as this crystal's is often half the real one, or less."]}, "run_times": {"this_property": ["Our DFT code, r²SCAN+rVV10 single point with Bader charges (4 atoms, 500 k-points): 12 s on 4 vCPUs (AMD EPYC)."]}}